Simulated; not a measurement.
{"formula": "Ca4PdAu", "space_group": "P4/mmm", "property": "optical response and colour of a metal", "method": {"name": "r²SCAN", "program": "dft", "known_error": "In our tests on 21 metals, its reflectance near 633 nm missed the measured one by 4 percentage points in the median, but by 19 to 28 in copper, TiN and AuAl₂, and in an earlier test by 38 in VN."}, "notes": ["The spectrum is that of independent particles, without local fields or spin–orbit coupling. The free electrons' damping isn't calculated, but taken as 0.1 eV. The transitions between bands are smeared by 0.1 eV, and their lifetimes, which would smooth peaks and dips, are left out.", "A reflectance is a flat surface's at normal incidence, and the colour is that of its mirror reflection in daylight. They and ε are means over polarisations. The film is free-standing and has that mean ε, and the sunlight is AM1.5G. The sphere is far smaller than the wavelength, and a value for a range is a mean over photon energy.", "The lowest plasmon is taken as the first energy at which ε₁ rises through zero with an ε₂ under 2, or under 5 if that zero is sharp. The strongest peak of energy loss can lie far higher."], "caution": "The crystal's structure or ground state is in some doubt; see the notes after the results.", "values": {"unscreened_plasma_energy_of_free_electrons_eV": 3.24, "polarisation_of_plasmon_and_onset": "none, as they are those of the mean ε", "lowest_plasmon_eV": 3.32, "interband_onset_eV": null, "width_of_clear_window_above_plasmon_eV": 0.0, "reflectance_percent": {"450 nm": 66, "550 nm": 78, "633 nm": 72, "650 nm": 71}, "permittivity_at_633_nm": {"ε1": -14, "ε2": 14}, "interband_ε2": {"0.5 eV": 39, "0.75 eV": 31, "1 eV": 24, "1.25 eV": 29, "1.5 eV": 27, "2 eV": 12, "3 eV": 1.4, "5 eV": 3.3}, "plasmonic_quality_−ε1/ε2_at_633_nm": 1.0, "colour_CIELAB": {"L*": 90, "a*": -6, "b*": 7, "C*": 9}, "sunlight_absorbed_by_an_opaque_piece_percent": 35, "daylight_through_a_10_nm_film_percent": 44, "width_of_hyperbolic_range_eV": 0.0, "absorption_of_a_small_sphere_in_water_um2_per_um3": {"400 to 700 nm": 59, "700 to 1350 nm": 5.2}, "mean_interband_ε2_from_800_to_2500_nm": 29}, "structure": {"cell": {"a": 5.021, "c": 7.122}, "sites": [["Ca", "4i", 0, 0.5, 0.2464], ["Pd", "1a", 0, 0, 0], ["Au", "1d", 0.5, 0.5, 0.5]], "relaxed_in": "r²SCAN", "starting_structure": "a calculated one from the Alexandria database"}, "ground_state": {"method": "r²SCAN", "program": "dft", "energy_above_hull_meV_per_atom": 55, "magnetic_order": "none"}, "notes_on_the_results": {"notes": ["The free electrons' plasma energy is 3.24 eV (3.2 across c and 3.3 along c). The mean ε₁ first rises through zero at 0.98 eV, but with an ε₂ of 25 that is too damped to count as a plasmon. The lowest zero that is sharp, or has little loss, is the plasmon at 3.32 eV. By axis, the lowest plasmons are: 3.29 eV (a zero at 0.96 eV is too damped) across c and 3.37 eV (a zero at 1.03 eV is too damped) along c.", "Up to 8 eV, the mean ε₂ of the transitions between bands has local peaks of 45 at 0.4 eV, 30 at 1.3 eV, 3.5 at 4.0 eV and 6.0 at 5.7 eV. It is already over 1 at 0.3 eV, the lowest energy that is looked at, so no onset is given. It is over 1 at the plasmon, so no clear window, in which it would stay under 1, opens there.", "Between 0.5 and 5 eV, a small sphere of it in water absorbs with its most prominent peak at 2.96 eV, where its cross-section for each volume is 185 μm² per μm³ and ε is −3.3 + 1.7i for the polarisation that absorbs most. The sphere's plasmon needs ε₁ near −3.5 and a small ε₂.", "From 4.12 eV to 4.32 eV, ε₁ is negative for one polarisation and positive for another, and that is the widest of several such stretches. But to count as hyperbolic it has to be larger in size than ε₂ in both, and no such range is 0.05 eV wide. Within that stretch it comes nearest at 4.16 eV, where ε is 0.19 + 3.4i across c and −0.24 + 3.7i along c.", "The remaining notes are on the crystal's structure and ground state.", "Another structure of this formula, one from Alexandria in space group C2/c, lies 37 meV per atom below the crystal."]}, "run_times": {"this_property": ["r²SCAN single point with independent-particle optics (6 atoms, 360 k-points, 180-point k-mesh for the optics, 114 bands, k·p interpolation between the k-points): 73 s on 4 vCPUs (Intel Xeon)."]}}